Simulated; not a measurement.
{"formula": "Pb2MgWO6", "space_group": "Fm-3m", "property": "lattice thermal conductivity", "of": {"temperature_K": 300}, "method": {"name": "harmonic phonons by finite displacements in r²SCAN", "program": "Our DFT code for the forces and phonopy 4.13 for the interpolation, with our own scripts for the force constants and sums", "known_error": "In our tests of r²SCAN, 11 of 136 crystals with a measured structure had an imaginary mode, and in 7 crystals whose lowest mode was at 20i to 73i cm⁻¹, VASP's lay within 9 cm⁻¹ of it."}, "notes": ["The vibrations are calculated without spin–orbit coupling, which can shift them with such heavy atoms.", "The remaining notes are on the crystal's structure and ground state.", "A real form can lie above another if it is made at high pressure or temperature. DFT can also misrank two forms, as r²SCAN puts rutile above anatase, and hcp Co above bcc.", "The gap in r²SCAN is typically 20 to 30% too narrow, by our tests."], "caution": "Some of these results are doubtful; see the notes after them.", "structure": {"cell": {"a": 7.971}, "sites": [["Pb", "8c", 0.25, 0.25, 0.25], ["Mg", "4a", 0, 0, 0], ["W", "4b", 0.5, 0.5, 0.5], ["O", "24e", 0.2591, 0, 0]], "relaxed_in": "r²SCAN", "starting_structure": "a calculated one from the Materials Project"}, "values": {"conductivity_W_per_m_K": null}, "ground_state": {"method": "r²SCAN", "program": "our DFT code", "energy_above_hull_meV_per_atom": 16, "magnetic_order": "none"}, "notes_on_the_results": {"notes": ["No conductivity was calculated, since the Boltzmann equation needs every phonon to be real.", "There are imaginary modes at 6 of the 6 wavevectors that were calculated. The lowest calculated mode is 125i cm⁻¹ at Γ. It has 100% of its kinetic energy on O. O moves furthest. So the crystal would distort at 0 K, unless zero-point motion prevents it. Heat can make such a structure stable, which harmonic phonons can't show.", "The remaining notes are on the crystal's structure and ground state.", "The crystal lies 16 meV per atom above another structure of this formula, a measured one (COD 1001662) in space group Pnma."]}, "run_times": {"this_property": ["Our DFT code, r²SCAN single point, 5 runs (10 atoms, 128 k-points): 7 to 15 s each on 4 vCPUs (AMD EPYC), summing to 65 s.", "Our DFT code, r²SCAN single point, 20 runs: from 9 s (20 atoms, 64 k-points) to 31 s (40 atoms, 32 k-points) on 16 vCPUs (AMD EPYC), summing to 6.2 min.", "Our DFT code, r²SCAN DFPT permittivity and Born charges with their ground state (10 atoms, 4×4×4 k-mesh, further k-points of its own for the field's response): 13 s on 4 vCPUs (AMD EPYC).", "phonopy, phonon spectrum and thermal properties from given force constants (10 atoms): 2 s on 4 vCPUs (AMD EPYC).", "phonopy, phonon density of states from given force constants (10 atoms): 2 s on 4 vCPUs (AMD EPYC).", "Together these used 1.8 vCPU-hours."]}}